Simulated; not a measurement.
{"film": "hydrogenated amorphous carbon (a-C:H) with 36% H", "guest": "Pb", "method": "Plane-wave PAW DFT in our DFT code, at Γ, in fixed periodic cells with one added atom of the guest. Many starts were proposed by a learned potential, and r²SCAN found every structure here, with a cutoff of 330 eV, coarse grids and a held total spin. Energies are single points at those structures, with a free spin and the program's search for lower electronic states, in r²SCAN, r²SCAN+rVV10 and PBEsol at 570 eV, and in HSE06 and DD-PBE0 at 510 eV. (The cutoffs are smooth, and the program's warnings quote their upper ends, 10% higher.) Another method may prefer another site, spin or path than r²SCAN's. DD-PBE0 is PBE0 with 1/ε∞ of exact exchange, here 0.27. A full shell with a wide gap was tested for a magnetic state only in r²SCAN. There is no spin–orbit coupling, and no thermal or zero-point term. A cell's highest filled and lowest empty Kohn–Sham levels are given where they lie at the guest, shifted for its images, which can put them outside the gap.", "cells": "The film is modelled by 5 periodic cells, with no surface, which were chosen from 12 for a low energy and a wide gap. Each was built from chosen groups, with no dangling bond, by Wooten, Winer and Weaire's bond switching on our own rough springs, at a chosen 1.75 g/cm³, so its chemistry is assumed, and a deposited film has more defects. The learned potential PET-MAD-S 1.6 then relaxed each, with or without a brief anneal, and kept whichever of 20 or more local disturbances lowered it, and r²SCAN+rVV10 relaxed it to zero stress. This record uses 2 of them.", "check_against_measurements": "We found no measured energy of solution or charge level to check these against. Ten ions' bonds in silica, two silicate glasses and As₂Se₃ were a mean of 3.7% from those in X-ray absorption, and mostly too long, which missed our mark of 3%. The measured ions have compensating charges nearby, which these lack, and six are in a glass of another composition.", "known_errors": "Cells scatter by a median 0.14 eV, and in 10 trials another seed's first search moved the stablest energy by a mean of 0.15 eV (each about 6% of a typical one), and at worst by 0.65 eV. In cells four times as large, 9 energies at charge +1 moved by a mean of 0.02 eV (about 1%), 16 at +2 by 0.10 eV (2%), and 10 at higher charges by 0.25 eV (5%), and at worst by 0.53 eV. About a tenth of charged sites have a potential that is centred away from the guest, and can be further off. VASP's r²SCAN, at the same structures, differed from 21 energies of solution by a mean of 0.04 eV (1.5%). A search twice as hard found a site over 0.1 eV lower for 16 of 81 charges, and ended that much higher for 3. Real films have rarer and deeper sites, and other defects, than a few small cells do, and their density may differ.", "film_alone": {"atoms_in_a_cell": {"C": 96, "H": 54}, "density_g_per_cm3": 1.75, "r²SCAN_permittivity_at_Γ_as_a_median_of_three_cells": {"static": 3.82, "optical": 3.73}, "gap_at_Γ_eV": {"r²SCAN": 2.42, "r²SCAN+rVV10": 2.41, "PBEsol": 2.22, "HSE06": 3.15, "DD-PBE0": 4.03}}, "definitions": "An energy of solution is that of moving one atom from its own crystal (fcc Pb, relaxed in each semilocal method on a dense mesh), or from the vacuum, to the lowest site found in a cell. Any electrons go to or from the middle of that method's gap. A real contact sets another Fermi level, and each eV higher adds the charge × 1 eV, so a negative energy needn't mean that the metal dissolves. A charge is the whole cell's, and needn't be the guest's oxidation state. Its images are corrected by Kumagai and Oba's scheme. Charges from 0 to +2 were tried. A learned potential relaxed over 100 starts in a cell, in its voids and its bonds, and at each charge r²SCAN relaxed the lowest few and some others. The guest replaces no atom, so a slow reaction with the film could end lower. A charge has values only if r²SCAN leaves no loose electron, hole or spin in the film in at least half of the cells, though the film's own bonds may take up or give a pair of electrons. A level under 0 or over the gap lies in a band. Two of the film's atoms count as bonded up to 0.33 Å over their covalent radii's sum, unless both are Si, Ge, B or P and they share two or more N, O or C neighbours. A bond is listed as broken or made only if their distance also changes by over 0.5 Å, and a metal's contacts with metals, Si or Ge aren't listed.", "stablest_charge_at_mid-gap": {"r²SCAN": "0", "r²SCAN+rVV10": "0", "PBEsol": "0", "HSE06": "0", "DD-PBE0": "0"}, "its_mean_energy_of_solution_eV": {"from_its_crystal": {"r²SCAN": 1.96, "r²SCAN+rVV10": 1.76, "PBEsol": 1.92}, "from_the_free_atom": {"r²SCAN": -0.85, "r²SCAN+rVV10": -1.34, "PBEsol": -1.42, "HSE06": -0.52, "DD-PBE0": -0.49}}, "references'_moments_μB": {"the_free_atom": 2.0}, "mean_charge_levels_over_the_valence_edge_eV": {"r²SCAN": {"+1/0": 0.55}, "r²SCAN+rVV10": {"+1/0": 0.55}, "PBEsol": {"+1/0": 0.38}, "HSE06": {"+1/0": 0.9}, "DD-PBE0": {"+1/0": 1.35}}, "methods_agree_on": {"the_stablest_charge": true, "the_sign_from_its_crystal": true, "the_sign_from_the_free_atom": true}, "by_charge": {"0": {"mean_from_its_crystal_eV": {"r²SCAN": 1.96, "r²SCAN+rVV10": 1.76, "PBEsol": 1.92}, "mean_from_the_free_atom_eV": {"r²SCAN": -0.85, "r²SCAN+rVV10": -1.34, "PBEsol": -1.42, "HSE06": -0.52, "DD-PBE0": -0.49}, "r²SCAN_lowest_sites": {"cell 1": {"from_its_crystal_eV": 2.03, "film's_bonds_changed": "none", "neighbours_Å": "C 2.37, C 2.44, C 2.67", "guest's_Bader_charge_e": 0.57, "cell's_moment_μB": 0, "highest_filled_level": {"over_the_film's_valence_edge_eV": 0.93, "share_on_the_guest": 0.23}, "atoms_within_3.6_Å_of_the_guest_xyz": "C 0.86 0.00 2.21; C 0.27 1.31 2.04; H -0.40 -1.96 1.68; C -2.27 0.83 1.14; H -1.51 2.21 -0.25; C -2.49 -0.53 1.16; H -1.24 1.26 -2.18; H 2.40 -1.54 0.47; H 0.24 -2.93 0.05; H 0.86 2.18 1.78; H -1.65 -1.47 -2.06; C -2.50 1.87 0.03; C 2.27 -0.34 2.21; C -2.27 0.92 -2.24; H 2.51 2.13 0.51; C -0.79 -1.83 2.69; H 0.94 -0.63 -3.16; C 0.12 -0.75 3.29; C 2.90 -1.13 1.34; C -0.85 1.49 3.08; H 0.33 1.12 -3.36; C -3.08 1.29 -1.24; C -2.24 -1.33 2.46"}, "cell 2": {"from_its_crystal_eV": 1.89, "film's_bonds_changed": "none", "neighbours_Å": "C 2.37, C 2.48", "guest's_Bader_charge_e": 0.57, "cell's_moment_μB": 0, "atoms_within_3.6_Å_of_the_guest_xyz": "C -1.96 -1.23 -0.51; C -2.25 -0.66 0.82; H 0.77 -1.76 1.97; C -1.55 -1.24 1.98; C -1.95 0.70 -2.14; H 1.12 -1.00 -2.58; H -1.87 -2.30 -0.54; H 1.76 1.24 -2.14; H -0.38 2.96 0.86; C -2.47 -0.66 -1.81; H -1.02 1.71 2.43; C -1.25 -0.35 2.95; H 2.99 -1.26 0.02; C -3.17 0.39 1.23; C -1.07 0.97 -3.11; H 3.46 0.47 0.26; H -0.32 -2.04 -2.83"}}}, "+1": {"mean_from_its_crystal_eV": {"r²SCAN": 2.62, "r²SCAN+rVV10": 2.42, "PBEsol": 2.66}, "mean_from_the_free_atom_eV": {"r²SCAN": -0.19, "r²SCAN+rVV10": -0.68, "PBEsol": -0.69, "HSE06": 0.15, "DD-PBE0": 0.17}, "r²SCAN_lowest_sites": {"cell 1": {"from_its_crystal_eV": 2.76, "charge_correction_in_that_eV": 0.45, "film's_bonds_changed": "none", "neighbours_Å": "C 2.47", "guest's_Bader_charge_e": 0.83, "cell's_moment_μB": 1.0, "guest's_Hirshfeld_moment_μB": 0.33, "atoms_within_3.6_Å_of_the_guest_xyz": "H 0.06 -1.51 1.89; C -2.08 -0.13 1.33; H -1.33 -1.10 -1.88; C -1.92 1.26 1.36; H 0.57 -2.63 0.32; H -0.79 1.68 -2.02; H -1.01 2.63 0.01; C 0.62 1.63 2.25; C 1.28 0.47 2.55; C -1.82 1.33 -2.04; H 1.01 2.40 1.60; H 2.78 -1.11 0.63; C -2.03 2.30 0.26; C -0.36 -1.37 2.90; H 1.34 -0.20 -2.96; H -0.24 -0.70 -3.17; C -2.60 1.71 -1.01; C -1.83 -0.91 2.65; C -1.28 -0.92 -2.96; H -3.49 -0.58 -0.33; C -3.42 -0.66 0.75; C 2.65 0.07 2.40; H 0.73 1.55 -3.14"}, "cell 2": {"from_its_crystal_eV": 2.48, "charge_correction_in_that_eV": 0.44, "film's_bonds_changed": "none", "neighbours_Å": "C 2.52, C 2.64", "guest's_Bader_charge_e": 0.72, "cell's_moment_μB": 1.0, "guest's_Hirshfeld_moment_μB": 0.53, "atoms_within_3.6_Å_of_the_guest_xyz": "C -2.04 -1.40 -0.48; C -2.33 -0.93 0.82; H -1.52 -2.35 -0.52; H 0.71 -2.01 1.93; H 1.70 1.01 -2.18; C -1.63 -1.50 1.98; C -2.01 0.45 -2.16; H -0.48 2.80 0.96; H 1.05 -1.24 -2.60; H -1.14 1.52 2.46; C -1.29 -0.58 2.92; C -2.54 -0.91 -1.82; H 2.94 -1.52 -0.01; C -1.14 0.71 -3.13; H 3.39 0.22 0.25; C -3.25 0.15 1.22; C -0.53 3.50 0.12"}}}}, "charges_with_no_value": {"+2": "In r²SCAN a hole lies in the film, or in a new bond between its anions, in most or all of the cells."}, "doubts": ["Some of these results are doubtful; see the notes after them."], "notes_on_the_results": {"doubts": ["No lower charge than the stablest was tried.", "At charge 0 in cell 2, a site that was lower only by the film's own settling was passed over.", "At charge +1 in cell 1, in r²SCAN, r²SCAN+rVV10 and PBEsol, a hole lies in the film, or in a new bond between its anions."]}, "run_times": ["the guest's starting places, by geometry alone, 2 runs: 17 to 19 s each on 4 vCPUs (AMD EPYC 9755).", "relaxations with a learned potential, and not DFT, 12 runs (151 atoms): 5 to 29 s each on one shared H100.", "relaxations at each charge, in r²SCAN at the searches' cutoff, in our DFT code, 2 runs (151 atoms): 74 to 116 s each on one H100.", "single points in r²SCAN, then r²SCAN+rVV10, then PBEsol, with the search for lower states, in our DFT code, 6 runs (150 to 151 atoms): 64 to 270 s each on 8 vCPUs (AMD EPYC, AMD EPYC 9755).", "single points in HSE06, then DD-PBE0, with the search for lower states, in our DFT code, 2 runs (150 atoms): 14 s each on one H200.", "relaxations of the film with the guest taken out, in r²SCAN at the searches' cutoff, in our DFT code, 4 runs (150 atoms): 53 to 131 s each on 4 vCPUs (AMD EPYC 9755).", "single points in HSE06, then DD-PBE0, with the search for lower states, in our DFT code, 4 runs (151 atoms): 21 to 35 s each on one H100.", "relaxations at each charge, in r²SCAN at the searches' cutoff, in our DFT code (151 atoms): 208 s on 4 vCPUs (AMD EPYC 9755).", "single points in r²SCAN, with the search for lower states, in our DFT code (150 atoms): 63 s on 8 vCPUs (AMD EPYC 9755).", "the free atom in r²SCAN, in our DFT code (1 atoms): 520 s on 8 vCPUs (AMD EPYC).", "the free atom in r²SCAN+rVV10, in our DFT code (1 atoms): 533 s on 8 vCPUs (AMD EPYC).", "the free atom in PBEsol, in our DFT code (1 atoms): 472 s on 8 vCPUs (AMD EPYC).", "the free atom in HSE06, in our DFT code (1 atoms): 110 s on 8 vCPUs (AMD EPYC).", "the free atom in DD-PBE0, in our DFT code (1 atoms): 169 s on 8 vCPUs (AMD EPYC 9755).", "the guest's own crystal, relaxed in r²SCAN, in our DFT code (1 atoms): 16 s on 8 vCPUs (AMD EPYC).", "the guest's own crystal, relaxed in r²SCAN+rVV10, in our DFT code (1 atoms): 16 s on 8 vCPUs (AMD EPYC).", "the guest's own crystal, relaxed in PBEsol, in our DFT code (1 atoms): 12 s on 8 vCPUs (AMD EPYC)."]}